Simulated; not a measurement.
{"formula": "Ag2In2Se3S", "space_group": "C2", "property": "lattice thermal conductivity", "of": {"temperature_K": 300}, "method": {"name": "the phonons' Boltzmann equation with three-phonon, four-phonon and isotope scattering, and wave-like tunnelling between branches, on forces from r²SCAN+rVV10", "program": "The DFT code, phono3py 4.13 and FourPhonon 1.3, with our own scripts for the force constants", "known_error": "In our tests near 300 K, some in PBEsol, crystals that were too anharmonic for this method or had imaginary modes came out at 0.3 to 4 times the measured value."}, "notes": ["Se and S are ordered here on sites with like surroundings, over which a real sample may mix them at random. The conductivity is the ordered model's. Scattering by disorder is left out, so the disordered alloy's may be several times lower, above all where it mixes unlike masses.", "An element's sites are numbered in the order in which the structure lists them.", "Wavevectors q are in the reciprocal axes of the conventional cell.", "The remaining notes are on the crystal's structure and ground state.", "r²SCAN+rVV10 puts Cu's and Ag's filled d levels too high, so such a compound's gap is typically 0.6 to 1.1 eV too narrow, and can close."], "caution": "Some of these results are doubtful; see the notes after them.", "structure": {"cell": {"a": 13.032, "b": 6.131, "c": 5.966, "beta": 117.44}, "sites": [["Ag", "4c", 0.1118, 0, 0.8065], ["In", "4c", 0.1266, 0.5084, 0.3721], ["Se", "2a", 0, 0.7637, 0], ["Se", "4c", 0.2403, 0.2386, 0.2365], ["S", "2b", 0, 0.292, 0.5]], "relaxed_in": "r²SCAN+rVV10", "starting_structure": "a calculated one, made by putting other elements into a structure from the Materials Project or the Crystallography Open Database and relaxing it with the learned potential PET-OMat"}, "values": {"conductivity_W_per_m_K": null}, "ground_state": {"method": "r²SCAN+rVV10", "program": "dft", "energy_above_hull_meV_per_atom": 2, "magnetic_order": "none"}, "notes_on_the_results": {"notes": ["The conductivity isn't settled, since at 300 K the calculated widths of its phonons are on average 8.7% of their frequencies, and we trust this perturbation theory only up to 8%. Without four-phonon scattering, whose calculated rates are unsure once they are so high, the mean width would be 3.6%. The fitted force constants give no imaginary phonon.", "The solution itself came to 0.36 W/(m K), as a mean over directions. That and the figures below may be far off, and count as no values. In our tests, crystals that were too anharmonic mostly came out at 0.4 to 0.9 times their measured conductivities, but CuI at 4 times. The force constants were fitted to the forces in 178 randomly displaced supercells, with Born charges found by perturbation theory with r²SCAN.", "By direction, the solution came to 0.39 W/(m K) along a, 0.39 along b and 0.31 along c, and its principal values are 0.30, 0.39 and 0.40. The lowest lies 9° from the normal to a and b.", "The heat capacity is 1.49 MJ/(m³ K). In displacements as large as classical thermal motion's, the cubic forces are 24% of the harmonic ones. The strongest bonds set that figure, which says little of a loosely held atom. Over all the modes, most of which carry little heat, the phonons' widths are on average 8.7% of their frequencies, and would be 3.6% without four-phonon scattering. Four-phonon collisions make 48% of the scattering of those that carry the heat.", "Half of the heat is carried by phonons below 37 cm⁻¹, and nine tenths below 96, in a spectrum that reaches 327 and whose widest gap runs from 231 to 292. Half is carried by free paths of over 2.2 nm, in modes that hold 2.8% of the heat capacity. Half is carried by phonons that are faster than 1.2 km/s, and half by those that live longer than 2.4 ps. These medians follow whichever modes still carry the heat, so more scattering can raise them.", "By frequency, in steps of 20 cm⁻¹ from zero, the shares of the heat are 34, 20, 21, 10, 5, 1, 1, 1, 1 and 2%, with 4% above 200. By branch, counted from the lowest at each wavevector, the first 6 carry 14, 26, 6, 8, 6 and 7%, and the other 18 together 33%.", "These are the 8 modes with the largest shares of the heat on this mesh of 1,430 wavevectors, each with its number of equivalent wavevectors, its frequency, speed and lifetime, and their joint share: branch 2 at q = (0, 1/11, 0), ×2, 9 cm⁻¹, 1.8 km/s, 57 ps, 4.2%; branch 2 at q = (2/13, 1/11, −1/13), ×4, 12 cm⁻¹, 2.1 km/s, 20 ps, 3.4%; branch 1 at q = (0, 1/11, 0), ×2, 8 cm⁻¹, 1.6 km/s, 44 ps, 2.4%; branch 2 at q = (2/13, 0, −1/13), ×2, 9 cm⁻¹, 2.0 km/s, 28 ps, 2.3%; branch 2 at q = (3/65, 1/11, 1/13), ×4, 10 cm⁻¹, 1.7 km/s, 22 ps, 2.3%; branch 1 at q = (2/13, 1/11, −1/13), ×4, 8 cm⁻¹, 1.3 km/s, 24 ps, 1.6%; branch 2 at q = (3/65, 2/11, 1/13), ×4, 18 cm⁻¹, 1.7 km/s, 14 ps, 1.3%; branch 2 at q = (1/5, 1/11, 0), ×4, 14 cm⁻¹, 1.8 km/s, 10 ps, 1.2%. The modes nearest Γ also stand for the longer waves that the mesh misses, so their shares, and those of the lowest frequencies, depend on the mesh. The four-phonon rates are sampled at random, so the lifetime and share of a mode that is scattered mostly that way can be far off.", "It would be 112% higher without four-phonon scattering, 1% higher with one isotope of each element, and 1% lower by relaxation times, which treat every collision as resisting the flow. The rise without four-phonon scattering is more than those collisions' share suggests, partly since it rests on modes with little other scattering, which are sampled coarsely. Tunnelling between modes gives 38% of it, or 0.14 W/(m K), which is left out of the shares of the heat above. Our own correction for the longest sound waves, which phono3py's mesh samples poorly, gives 6% of the conductivity. In grains of 100 nm, whose walls scatter every phonon, it is 0.34 W/(m K), or 94% as much. Of the heat in those grains, tunnelling aside, half is carried below 41 cm⁻¹ and nine tenths below 108, and the lowest three branches carry 39%. With the bulk crystal's tunnelling, the conductivity within such a grain is 0.38 W/(m K) along a, 0.35 along b and 0.30 along c. Tunnelling isn't calculated again for the mean values without four-phonon scattering, with one isotope of each element and in grains, but is held at 0.14 W/(m K).", "By the fitted force constants, the lowest optical mode at Γ is 25 cm⁻¹, with 76% of its kinetic energy on Ag and 14% on Se; and the lowest mode of the waves that double the cell, at q = (1/2, 1/2, 0), is 21 cm⁻¹, with 62% of its kinetic energy on Ag, 22% on Se (14% on Se2) and 14% on In. Under 40 cm⁻¹ the fit can be off by tens of cm⁻¹, and can hide a weak instability.", "At 300 K its phonons are strongly damped. Heat then also shifts their frequencies, which is left out, and can change the value by a third or more.", "A separate calculation of its harmonic spectrum, by frozen waves, found no imaginary mode at its own wavevectors."]}, "run_times": {"this_property": ["Drawing of randomly displaced supercells: 1 s on 4 vCPUs (AMD EPYC).", "r²SCAN+rVV10 single point, 44 runs (24 atoms): from 17 s (9 k-points) to 40 s (12 k-points) on 4 vCPUs, summing to 20 min.", "r²SCAN+rVV10 single point, 138 runs: from 8 s (32 atoms, 2×2×2 k-mesh) to 25 s (40 atoms, 16 k-points) on 16 vCPUs (AMD EPYC), summing to 30 min.", "r²SCAN DFPT permittivity and Born charges with their ground state (8 atoms, 200 k-points, further k-points of its own for the field's response): 90 s on 16 vCPUs (AMD EPYC).", "phono3py and FourPhonon, phonon Boltzmann transport with three-phonon scattering and randomly sampled four-phonon processes, after a fit of force constants to given forces (8 atoms, 1,430 three-phonon q-points): 4.6 min on 16 vCPUs (AMD EPYC).", "Together these used 11 vCPU-hours."]}}